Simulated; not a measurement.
{"title": "Si₂H₆(g) → SiH₃* + SiH₃*, at the two atoms of one dimer (bare Ge and bare Ge) on otherwise H-covered Si₀.₇₅Ge₀.₂₅(001)-2×1, strained to the lattice of Si (−1.0%)", "sort": "dissociative adsorption", "process": "epitaxy on Si₀.₇₅Ge₀.₂₅ from the vapour, or its doping, pretreatment or contamination", "equation": "Si₂H₆(g) → SiH₃* + SiH₃*", "surface": "H-covered Si₀.₇₅Ge₀.₂₅(001)-2×1, strained to the lattice of Si (−1.0%): rows of dimers, eight to a cell. Each dangling bond bears H, except at the reacting site. The site is the two atoms of one dimer (Ge and Ge), which are bare. What it costs to uncover a site isn't counted. In the equation, * marks a group on the surface.", "molecules": ["disilane"], "series": [{"series": "dissociative adsorption, as the crystal changes (reaction: Si₂H₆(g) → SiH₃* + SiH₃*; face: (001)-2×1; cover of the other sites: H; strain: that of growth on Si; at the two atoms of one dimer (bare Ge and bare Ge))", "what_changes": "the crystal", "here": "Si₀.₇₅Ge₀.₂₅"}, {"series": "dissociative adsorption, as the site's atoms change (reaction: Si₂H₆(g) → SiH₃* + SiH₃*; crystal: Si₀.₇₅Ge₀.₂₅; face: (001)-2×1; cover of the other sites: H; site: the two atoms of one dimer; strain: that of growth on Si)", "what_changes": "the site's atoms", "here": "at the two atoms of one dimer (bare Ge and bare Ge)"}, {"series": "dissociative adsorption, as the reaction changes (crystal: Si₀.₇₅Ge₀.₂₅; face: (001)-2×1; cover of the other sites: H; strain: that of growth on Si; at the two atoms of one dimer (bare Ge and bare Ge))", "what_changes": "the reaction", "here": "Si₂H₆(g) → SiH₃* + SiH₃*"}], "method": {"slab": "The slab has 7 atomic layers, and was built, before its strain, at the weighted mean of the r²SCAN+rVV10 lattice constants of Si and Ge. Its atoms are in one fixed random arrangement, apart from the site's, and other arrangements would give other values. Its lowest two layers are held, as is the underside's ending of H. The top's reconstruction and cover were chosen, and weren't tested against others. For this record DFT relaxed all but the 64 held atoms of the slab's 158 (Ge₂₉Si₈₃H₄₆), in a periodic cell of 15.37 by 15.37 Å at 90° (2.36 nm²) that is 27.5 Å high.", "dft": "Plane-wave PAW DFT in our DFT code, with a cutoff of 510 eV (around which the plane waves fade out), the single k-point (0.25, 0.25), Gaussian smearing of 0.02 eV and a dipole correction. Each gas is one molecule in a box, at the same cutoff. Structures were converged on r²SCAN+rVV10's own forces, to 0.03 eV/Å unless a doubt says otherwise, by our optimiser, in which a learned potential only chooses the next point. Each energy is then a single point with a search for lower electronic states, magnetic ones included. The values in HSE06-D3(BJ), rev-vdW-DF2 and RPBE are such single points on r²SCAN+rVV10's structures, and not those methods' own minima or saddles. RPBE has no dispersion term, so can put a state that dispersion binds, as it does a large adsorbed molecule, far too high.", "search": "Paths were searched with the potential PET-MAD (PET-MAD-S 1.6, learned from r²SCAN without spin), with D3(BJ) added. From 2 choices of reacting atoms it relaxed 108 poses with the bonds half made, tried to climb from 17 of them to saddles, and drove the bonds from 10 other starts, and found 11 paths, repeats included. 3 of the lowest paths were then tried in DFT. The record gives one that runs downhill from the gas if there is one, and otherwise the lowest, preferring those without side reactions. Each saddle has a negative curvature in DFT, and was followed down on both sides. A lower path, or another reaction altogether, may exist. Any barrier between the gas and the path's start wasn't searched for in DFT.", "clusters": "A value “on a cluster” is the slab's in HSE06-D3(BJ), plus the named method's less HSE06-D3(BJ)'s on H18Ge3Si8, which is cut from each structure around the reacting atoms, with H on its 12 cut bonds. A gas is its own cluster. Those runs are our DFT code's, all-electron and scalar-relativistic, with the functionals in x2c-TZVPPall with added diffuse functions, and with no counterpoise correction. Whatever the cluster leaves out, such as most of a molecule's binding by dispersion, stays the hybrid's. As a test of the cut, the change from r²SCAN+rVV10 to HSE06-D3(BJ) in the barrier differs by 0.06 eV between cluster and slab, or 16% of that value.", "zero_point_terms": "They are harmonic, from the vibrations of 14 atoms at and around the reacting bonds, with all the others held. Each is for r²SCAN+rVV10's own states, and needn't suit a method whose value is between others.", "warnings": "The optimiser's points go through the program's interface for dynamics, which can warn of a trajectory's energy whenever the search jumps to an unrelated structure. A real change of electronic state at a given structure shows against its single point, and is then listed as a doubt."}, "known_errors": ["This sort of step missed our check against measurements. Against 3 measured activation energies of hydrides' and HCl's sticking on Si(001) and Ge(001), with zero-point terms added and the lowest of our mechanisms for each, r²SCAN+rVV10 was off by 0.33 eV on average (98% of their mean size), and too low in each. On the same structures the error was 0.26 eV (77%) in HSE06-D3(BJ), 0.21 eV (62%) in rev-vdW-DF2, 0.19 eV (57%) in RPBE. An apparent activation energy of sticking is only a rough measure of the saddle's energy from the gas.", "In 94 random steps of this kind, a second search with two to four times the tries found a path more than 0.1 eV lower, or one with no barrier, in 6, where barriers averaged 1.0 eV. Six slower ones hadn't ended, and neither search can find a mechanism that wasn't among its routes.", "On our structures, mostly of non-metals, VASP's single points repeated 133 of r²SCAN+rVV10's barriers to 0.008 eV on average (1% of their mean size), and 159 reaction energies to 0.012 eV (1%). A finer k-mesh moved such values by under 0.01 eV on average (under 1%), and by 0.17 eV at most.", "Energies are electronic ones, extrapolated to no smearing, with no zero-point, thermal or entropy terms and no spin–orbit coupling. They hold for this slab and coverage, and the slab's size wasn't varied for this case."], "reacting_bonds": {"site_and_mechanism": "SiH₃ goes to a surface Ge atom and SiH₃ to the other", "bonds_to_form": ["Si159–Ge12", "Si160–Ge11"], "bonds_to_break": ["Si159–Si160"]}, "outcome": "One saddle was found on the path.", "values": [{"quantity": "barrier", "definition": "The energy of the saddle less that of the path's start.", "eV": {"r²SCAN+rVV10": 0.36, "HSE06-D3(BJ)": 0.28, "rev-vdW-DF2": 0.38, "RPBE": 0.65, "ωB97M-V on a cluster": 0.35}, "agreement": "The slab's 3 methods with dispersion span 0.10 eV, or 28% of r²SCAN+rVV10's value.", "zero_point_term_to_add_eV": {"r²SCAN+rVV10": 0.02}}, {"quantity": "saddle's energy from the gas", "definition": "The energy of the saddle less that of the reactants apart. It's negative where the saddle lies below the gas's level.", "eV": {"r²SCAN+rVV10": -0.07, "HSE06-D3(BJ)": -0.32, "rev-vdW-DF2": -0.02, "RPBE": 0.86, "ωB97M-V on a cluster": -0.19}, "agreement": "The slab's 3 methods with dispersion agree on the sign, and span 0.30 eV. RPBE, without dispersion, has the opposite sign to r²SCAN+rVV10.", "zero_point_term_to_add_eV": {"r²SCAN+rVV10": 0.04}}, {"quantity": "reverse barrier", "definition": "The energy of the saddle less that of the path's end.", "eV": {"r²SCAN+rVV10": 2.14, "HSE06-D3(BJ)": 2.1, "rev-vdW-DF2": 1.88, "RPBE": 2.13, "ωB97M-V on a cluster": 2.19}, "agreement": "The slab's 3 methods with dispersion span 0.26 eV, or 12% of r²SCAN+rVV10's value.", "zero_point_term_to_add_eV": {"r²SCAN+rVV10": 0.0}}, {"quantity": "largest rise", "definition": "Each method's own largest rise from one state to a later one, between the reactants and the products, among the states that it calculated. In r²SCAN+rVV10 it's from the path's start to the saddle.", "eV": {"r²SCAN+rVV10": 0.36, "HSE06-D3(BJ)": 0.28, "rev-vdW-DF2": 0.38, "RPBE": 0.86, "ωB97M-V on a cluster": 0.35}, "agreement": "The slab's 3 methods with dispersion span 0.10 eV, or 28% of r²SCAN+rVV10's value.", "zero_point_term_to_add_eV": {"r²SCAN+rVV10": 0.02}}, {"quantity": "adsorption energy", "definition": "The energy of the path's start less that of the reactants apart. It's negative where the gas binds, before it reacts. Only places near the reacting sites were searched.", "eV": {"r²SCAN+rVV10": -0.43, "HSE06-D3(BJ)": -0.6, "rev-vdW-DF2": -0.4, "RPBE": 0.21, "ωB97M-V on a cluster": -0.54}, "agreement": "The slab's 3 methods with dispersion agree on the sign, and span 0.20 eV, or 47% of r²SCAN+rVV10's value. RPBE, without dispersion, has the opposite sign to r²SCAN+rVV10.", "zero_point_term_to_add_eV": {"r²SCAN+rVV10": 0.02}}, {"quantity": "reaction energy", "definition": "The energy of the path's end less that of the reactants apart. It's negative where the step releases energy. The product is the minimum in which this path ends, and may not be the lowest.", "eV": {"r²SCAN+rVV10": -2.22, "HSE06-D3(BJ)": -2.42, "rev-vdW-DF2": -1.9, "RPBE": -1.28, "ωB97M-V on a cluster": -2.39}, "agreement": "The slab's 3 methods with dispersion agree on the sign, and span 0.52 eV, or 23% of r²SCAN+rVV10's value. RPBE, without dispersion, has the same sign as r²SCAN+rVV10.", "zero_point_term_to_add_eV": {"r²SCAN+rVV10": 0.04}}], "rate_constants": {"about": "log₁₀ of rates in s⁻¹ over one saddle at one site, by harmonic transition-state theory. Each takes its method's energies, and r²SCAN+rVV10's quantum vibrations of the atoms that the zero-point terms cover, with those under 50 cm⁻¹ raised to that. The spread is that of the methods with dispersion. It isn't the whole error, since tunnelling, other paths, anharmonic motion and the other atoms' entropy are left out. None is given where a barrier is too low for the theory, or from a molecule that the method binds by under 3kT. They haven't been checked against measurements, and aren't rates of growth or etching.", "tables": [{"of": "From the gas over the saddle. It's for a free site and an ideal gas at 1 Torr, and holds while adsorbed molecules mostly desorb again. None is given where they would mostly fill the site.", "rates": [{"celsius": 400, "log10_per_second": {"r²SCAN+rVV10": 1.4, "HSE06-D3(BJ)": 3.2, "rev-vdW-DF2": 1.0, "RPBE": -5.6, "ωB97M-V on a cluster": 2.3}, "spread_in_decades": 2.2}, {"celsius": 600, "log10_per_second": {"r²SCAN+rVV10": 1.5, "HSE06-D3(BJ)": 2.9, "rev-vdW-DF2": 1.2, "RPBE": -3.9, "ωB97M-V on a cluster": 2.2}, "spread_in_decades": 1.7}, {"celsius": 800, "log10_per_second": {"r²SCAN+rVV10": 1.6, "HSE06-D3(BJ)": 2.7, "rev-vdW-DF2": 1.3, "RPBE": -2.8, "ωB97M-V on a cluster": 2.1}, "spread_in_decades": 1.4}, {"celsius": 1000, "log10_per_second": {"r²SCAN+rVV10": 1.7, "HSE06-D3(BJ)": 2.6, "rev-vdW-DF2": 1.5, "RPBE": -2.0, "ωB97M-V on a cluster": 2.1}, "spread_in_decades": 1.1}]}, {"of": "From the path's start over the saddle. The molecule can desorb instead, so this doesn't rank gases by how readily they react.", "rates": [{"celsius": 400, "log10_per_second": {"r²SCAN+rVV10": 8.9, "HSE06-D3(BJ)": 9.5, "rev-vdW-DF2": 8.8, "RPBE": null, "ωB97M-V on a cluster": 9.0}, "spread_in_decades": 0.7}, {"celsius": 600, "log10_per_second": {"r²SCAN+rVV10": 9.5, "HSE06-D3(BJ)": 10.0, "rev-vdW-DF2": 9.4, "RPBE": null, "ωB97M-V on a cluster": 9.6}, "spread_in_decades": 0.6}, {"celsius": 800, "log10_per_second": {"r²SCAN+rVV10": 9.9, "HSE06-D3(BJ)": 10.3, "rev-vdW-DF2": 9.8, "RPBE": null, "ωB97M-V on a cluster": 10.0}, "spread_in_decades": 0.5}, {"celsius": 1000, "log10_per_second": {"r²SCAN+rVV10": 10.2, "HSE06-D3(BJ)": 10.5, "rev-vdW-DF2": 10.1, "RPBE": null, "ωB97M-V on a cluster": 10.2}, "spread_in_decades": 0.4}]}, {"of": "Backwards from the path's end over the saddle.", "rates": [{"celsius": 400, "log10_per_second": {"r²SCAN+rVV10": -4.3, "HSE06-D3(BJ)": -4.0, "rev-vdW-DF2": -2.3, "RPBE": -4.2, "ωB97M-V on a cluster": -4.7}, "spread_in_decades": 2.4}, {"celsius": 600, "log10_per_second": {"r²SCAN+rVV10": -0.6, "HSE06-D3(BJ)": -0.4, "rev-vdW-DF2": 0.9, "RPBE": -0.6, "ωB97M-V on a cluster": -0.9}, "spread_in_decades": 1.8}, {"celsius": 800, "log10_per_second": {"r²SCAN+rVV10": 1.7, "HSE06-D3(BJ)": 1.9, "rev-vdW-DF2": 2.9, "RPBE": 1.7, "ωB97M-V on a cluster": 1.4}, "spread_in_decades": 1.5}, {"celsius": 1000, "log10_per_second": {"r²SCAN+rVV10": 3.3, "HSE06-D3(BJ)": 3.4, "rev-vdW-DF2": 4.3, "RPBE": 3.3, "ωB97M-V on a cluster": 3.0}, "spread_in_decades": 1.3}]}]}, "states": {"about": "All of these are r²SCAN+rVV10's, unless a key names another method. An atom's number is its place in the cell, and a bonded neighbour is any atom within about 1.3 times the sum of the covalent radii, which at a saddle can be a mere contact. Energies count from the surface before the step, with any arriving gas far away. An imaginary wavenumber is from DFT's curvature along a direction that the optimiser's model gave, so its size is a lower limit. Stiff vibrations are the harmonic ones above 1300 cm⁻¹, of the atoms around the reacting bonds alone. Bader's charges are left out where their basins were doubtful, and on a slab with covalent bonds between like atoms, where their signs can mislead. Löwdin's are on another scale, and are too positive by the electrons that their orbitals miss, as their mean shows. A slab's gap and edges are those of the whole thin slab at its k-points, surface states and underside included, so they aren't the material's own. Those points omit Γ, so they can overstate even the slab's gap, and serve only to compare states. Where a molecule has no bound empty level, its LUMO is a state of its box. The dipole is the whole cell's, and is positive where its positive end is on top.", "in_order": [{"state": "the surface before the step", "is": "a minimum", "bonded_neighbours_Å": {"Ge11": "Si27 2.45, Ge12 2.47, Ge23 2.50", "Ge12": "Si24 2.38, Si28 2.38, Ge11 2.47"}, "loewdin_charges_e": {"Ge11": -0.12, "Ge12": 0.18, "mean of all atoms": 0.04}, "gap_eV": {"r²SCAN+rVV10": 1.14, "HSE06-D3(BJ)": 1.57}, "band_edges_from_the_vacuum_eV": {"r²SCAN+rVV10": {"highest_filled": -5.19, "lowest_empty": -4.04}, "HSE06-D3(BJ)": {"highest_filled": -5.39, "lowest_empty": -3.82}}, "dipole_e_Å": 0.18}, {"state": "the arriving gas", "is": "a molecule of Si₂H₆", "lengths_Å": {"Si159–Si160": 2.34}, "stiff_vibrations_per_cm": [2209, 2214, 2215, 2216, 2224, 2225], "bonded_neighbours_Å": {"Si159": "H164 1.48, H165 1.48, H166 1.48, Si160 2.34", "Si160": "H163 1.48, H162 1.48, H161 1.48, Si159 2.34"}, "loewdin_charges_e": {"Si159": 0.4, "Si160": 0.4, "mean of all atoms": 0.05}, "homo_lumo_gap_eV": {"r²SCAN+rVV10": 7.19, "HSE06-D3(BJ)": 7.45}}, {"state": "the path's start", "is": "a minimum", "energy_eV": -0.43, "lengths_Å": {"Si159–Ge12": 4.12, "Si160–Ge11": 3.23, "Si159–Si160": 2.34}, "stiff_vibrations_per_cm": [1914, 2207, 2214, 2229, 2233, 2249], "bonded_neighbours_Å": {"Ge11": "Si27 2.38, Ge23 2.43, Ge12 2.51", "Ge12": "Si28 2.46, Si24 2.47, Ge11 2.51", "Si159": "H164 1.48, H165 1.48, H166 1.49, Si160 2.34", "Si160": "H162 1.48, H163 1.49, H161 1.53, Si159 2.34"}, "loewdin_charges_e": {"Ge11": 0.18, "Ge12": -0.2, "Si159": 0.41, "Si160": 0.45, "mean of all atoms": 0.04}, "gap_eV": {"r²SCAN+rVV10": 1.52, "HSE06-D3(BJ)": 1.96}, "dipole_e_Å": 0.47}, {"state": "the saddle", "is": "a saddle", "energy_eV": -0.07, "lengths_Å": {"Si159–Ge12": 3.41, "Si160–Ge11": 2.79, "Si159–Si160": 2.49}, "angles_deg": {"Si160–Si159–Ge12": 113, "Si159–Si160–Ge11": 62}, "imaginary_wavenumber_per_cm": 111, "stiff_vibrations_per_cm": [2123, 2203, 2227, 2234, 2239, 2267], "bonded_neighbours_Å": {"Ge11": "Si27 2.40, Si159 2.72, Si160 2.79, Ge23 2.44, Ge12 2.58", "Ge12": "Si28 2.46, Si24 2.46, Ge11 2.58", "Si159": "H164 1.48, H165 1.48, H166 1.50, Si160 2.49, Ge11 2.72", "Si160": "H161 1.48, H162 1.48, H163 1.48, Si159 2.49, Ge11 2.79"}, "loewdin_charges_e": {"Ge11": 0.07, "Ge12": -0.17, "Si159": 0.47, "Si160": 0.45, "mean of all atoms": 0.04}, "gap_eV": {"r²SCAN+rVV10": 1.53, "HSE06-D3(BJ)": 1.97}, "dipole_e_Å": 0.4}, {"state": "the path's end", "is": "a minimum", "energy_eV": -2.22, "lengths_Å": {"Si159–Ge12": 2.37, "Si160–Ge11": 2.37, "Si159–Si160": 4.17}, "stiff_vibrations_per_cm": [2201, 2203, 2213, 2213, 2218, 2220], "bonded_neighbours_Å": {"Ge11": "Si160 2.37, Si27 2.38, Ge23 2.43, Ge12 2.50", "Ge12": "Si159 2.37, Si28 2.39, Si24 2.39, Ge11 2.50", "Si159": "H165 1.48, H164 1.49, H166 1.49, Ge12 2.37", "Si160": "H163 1.48, H161 1.49, H162 1.49, Ge11 2.37"}, "loewdin_charges_e": {"Ge11": -0.05, "Ge12": -0.08, "Si159": 0.43, "Si160": 0.43, "mean of all atoms": 0.04}, "gap_eV": {"r²SCAN+rVV10": 1.97, "HSE06-D3(BJ)": 2.42}, "dipole_e_Å": 0.25}]}, "structures": {"about": "Positions in Å of the reacting groups and the atoms that hold them, with the vacuum along +z. The slab is periodic in its plane, so two bonded atoms may be printed a cell apart. The minima and saddles are r²SCAN+rVV10's.", "the path's start": "Ge11 8.73 7.75 14.91; Ge12 11.16 7.71 15.58; Ge23 7.78 5.74 13.95; Si24 11.42 5.84 13.99; Si27 7.83 9.68 13.87; Si28 11.43 9.54 13.96; Si159 9.00 6.20 18.74; Si160 7.15 7.13 17.67; H161 7.64 8.06 16.55; H162 6.24 6.16 17.02; H163 6.39 8.04 18.56; H164 9.83 5.42 17.80; H165 9.80 7.30 19.34; H166 8.49 5.31 19.82", "the saddle": "Ge11 8.68 7.74 15.03; Ge12 11.21 7.70 15.55; Ge23 7.81 5.73 13.93; Si24 11.42 5.83 13.97; Si27 7.85 9.67 13.89; Si28 11.43 9.55 13.94; Si159 8.60 7.76 17.74; Si160 6.38 7.74 16.61; H161 5.84 7.77 15.23; H162 5.95 6.49 17.27; H163 5.92 8.96 17.31; H164 9.37 6.50 17.84; H165 9.38 9.01 17.83; H166 7.64 7.76 18.89", "the path's end": "Ge11 8.40 7.74 15.24; Ge12 10.90 7.70 15.20; Ge23 7.80 5.77 13.95; Si24 11.42 5.74 13.93; Si27 7.83 9.64 13.92; Si28 11.43 9.63 13.90; Si159 11.75 7.79 17.41; Si160 7.59 7.73 17.47; H161 6.12 7.46 17.48; H162 8.28 6.66 18.24; H163 7.84 9.04 18.13; H164 11.61 6.47 18.08; H165 13.18 8.18 17.40; H166 10.99 8.80 18.19"}, "run_times": ["relaxations with the learned potential PET-MAD and D3(BJ) (158 atoms): 34 s on 8 vCPUs (AMD EPYC).", "r²SCAN+rVV10 relaxation in our DFT code, with the learned potential PET-MAD choosing the steps, 6 runs (158 to 166 atoms): 58 to 350 s each on 16 vCPUs (AMD EPYC, Intel Xeon).", "r²SCAN+rVV10 single point in our DFT code, with a search for lower electronic states, 9 runs (158 to 166 atoms): 118 to 278 s each on 16 vCPUs (AMD EPYC, Intel Xeon).", "search for the step's paths with the learned potential PET-MAD and D3(BJ) (166 atoms): 6,500 s on 16 vCPUs (AMD EPYC).", "r²SCAN+rVV10 relaxation of a molecule in our DFT code, with the learned potential PET-MAD choosing the steps (8 atoms): 16 s on 8 vCPUs (AMD EPYC).", "r²SCAN+rVV10 single point of a molecule in our DFT code, with a search for lower electronic states (8 atoms): 25 s on 8 vCPUs (AMD EPYC).", "r²SCAN+rVV10 search for saddles and their ends in our DFT code, with the learned potential PET-MAD choosing the steps (166 atoms): 1,654 s on 16 vCPUs (AMD EPYC).", "rev-vdW-DF2 single point of a molecule in our DFT code, with a search for lower electronic states (8 atoms): 11 s on 8 vCPUs (AMD EPYC).", "RPBE single point of a molecule in our DFT code, with a search for lower electronic states (8 atoms): 6 s on 8 vCPUs (AMD EPYC).", "HSE06-D3(BJ) single point of a molecule in our DFT code, with a search for lower electronic states (8 atoms): 13 s on 8 vCPUs (AMD EPYC).", "rev-vdW-DF2 single point in our DFT code, with a search for lower electronic states (158 atoms): 119 s on 16 vCPUs (AMD EPYC).", "RPBE single point in our DFT code, with a search for lower electronic states (158 atoms): 86 s on 16 vCPUs (AMD EPYC).", "HSE06-D3(BJ) single point in our DFT code, with a search for lower electronic states (158 atoms): 24 s on one H200.", "rev-vdW-DF2 single points on 3 structures in our DFT code, with a search for lower electronic states (166 atoms): 379 s on 16 vCPUs (AMD EPYC).", "RPBE single points on 3 structures in our DFT code, with a search for lower electronic states (166 atoms): 321 s on 16 vCPUs (AMD EPYC).", "HSE06-D3(BJ) single points on 3 structures in our DFT code, with a search for lower electronic states (166 atoms): 71 s on one H200.", "r²SCAN+rVV10 force constants by finite differences in our DFT code, 4 runs (158 to 166 atoms): 1,069 to 2,740 s each on 16 vCPUs (AMD EPYC, Intel Xeon).", "r²SCAN+rVV10 force constants by finite differences in our DFT code (8 atoms): 80 s on 8 vCPUs (AMD EPYC).", "single points of a molecule or a capped cluster in HSE06-D3(BJ), ωB97M-V, r²SCAN+rVV10, in a triple-zeta basis, in our DFT code, 5 runs (8 to 29 atoms): 5 to 71 s each on 8 vCPUs (AMD EPYC)."]}